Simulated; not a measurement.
{"formula": "LiAg2CaBr6", "space_group": "P-1", "property": "band gap", "method": {"name": "HSE06, without phonons or spin–orbit coupling", "program": "dft", "known_error": "We have no test on such magnets, and in our tests on 44 magnetic insulators of 3d metals HSE06 missed the measured gap by 0.7 eV on average."}, "notes": ["Whether the gap is direct is judged in the zone of the magnetic cell, which is twice as large as the crystal's primitive cell and folds its bands.", "The remaining notes are on the crystal's structure and ground state.", "r²SCAN+rVV10 can choose the wrong magnetic order, or give one to a crystal that really has none."], "caution": "The crystal's structure or ground state is in some doubt; see the notes after the results.", "structure": {"cell": {"a": 6.849, "b": 6.908, "c": 7.434, "alpha": 89.48, "beta": 116.95, "gamma": 117.81}, "sites": [["Li", "1a", 0, 0, 0], ["Ag", "2i", 0.3437, 0.1825, 0.521], ["Ca", "1g", 0, 0.5, 0.5], ["Br", "2i", 0.153, 0.389, 0.2354], ["Br", "2i", 0.1815, 0.2502, 0.7655], ["Br", "2i", 0.5046, 0.9144, 0.7359]], "relaxed_in": "r²SCAN+rVV10", "starting_structure": "a calculated one from the Alexandria database"}, "values": {"band_gap_eV": 0.37, "gap_type": "indirect", "least_direct_gap_eV": 0.49, "sizes_of_the_largest_moments_within_atomic_spheres_μB": {"Ag": 0.16, "Br": 0.13}}, "ground_state": {"method": "r²SCAN+rVV10", "program": "dft", "energy_above_hull_meV_per_atom": 40, "band_gap_eV": 0.08, "magnetic_order": "antiferromagnetic", "kind_of_order_is_decided_in_this_method": false}, "notes_on_the_results": {"notes": ["The remaining notes are on the crystal's structure and ground state.", "The magnetic order is undecided, since the lowest states are too close to rank with confidence."]}, "run_times": {"this_property": ["HSE06 single point with band energies, 2 runs (20 atoms, 18 k-points, spin-polarised): 40 s (bands at 7 k-points) and 49 s (bands at 13 k-points) on 32 vCPUs (Intel Xeon).", "PBEsol+U single point (20 atoms, 6 k-points, spin-polarised): 11 s on 4 vCPUs (Intel Xeon).", "HSE06 single point (20 atoms, 18 k-points, spin-polarised): 23 s on 32 vCPUs (Intel Xeon).", "Together these used 60 vCPU-minutes."]}}